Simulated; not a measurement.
{"title": "Selective deposition: binding and first reactions of Hf(NO₃)₄ [tetrakis(nitrato)hafnium] on bare cubic TaN(100), distorted", "notation": "A star marks what is bound to the surface. NO₃ is nitrato.", "series": [{"series": "Selective deposition: Hf(NO₃)₄ [tetrakis(nitrato)hafnium] on each surface", "what_changes": "the surface"}, {"series": "Selective deposition: each precursor on bare cubic TaN(100), distorted", "what_changes": "the precursor"}], "method": {"slab": "The slab was cut from the bulk crystal, with 3 atomic layers. The lowest is held at the bulk's places. The best arrangements from annealing with the learned potential PET-MAD-S were at most 0.01 eV lower in DFT. For this record DFT relaxed all but the 32 held atoms of the slab's 96 (Ta₄₈N₄₈), in a periodic cell of 12.41 by 12.41 Å at 90° (1.54 nm²) that is 27.5 Å high.", "dft": "Plane-wave PAW DFT, with a cutoff of 540 eV (around which the plane waves fade out), a 3×3 mesh of k-points centred on Γ, Gaussian smearing of 0.2 eV and a dipole correction. Each gas is one molecule in a box, at the same cutoff. Structures were converged on r²SCAN+rVV10's own forces, to 0.03 eV/Å unless a doubt says otherwise, by our optimiser, in which a learned potential only chooses the next point. Each energy is then a single point with a search for lower electronic states, magnetic ones included. The values in optB88-vdW, rev-vdW-DF2 and RPBE are such single points on r²SCAN+rVV10's structures, and not those methods' own minima or saddles. RPBE has no dispersion term, so can put a state that dispersion binds, as it does a large adsorbed molecule, far too high.", "search_for_poses": "Poses of the whole molecule were proposed by the learned potential PET-MAD-S 1.6.0 and another learned potential, from 240 starts and by brief heating. DFT relaxed 3 of the lowest. The bound state is the lowest that stayed whole, of those and of the reactions' own starts, and a lower one may exist.", "search_for_reactions": "The sorts of reaction were chosen by rule, from the molecule's groups and the face's sites. Each was searched with the potential PET-MAD (PET-MAD-S 1.6, learned from r²SCAN without spin), with D3(BJ) added, from many docked starts at a few sites of each kind and from the lowest poses, by climbing from half-made bonds and by driving them. It would flatten this face, so its forces on the face's atoms were shifted to vanish at DFT's structure. DFT followed the likeliest paths of the likeliest sorts, going by their tops and by how firmly their products are held. A product is its own path's, where one was joined, and a lower one may lie at another site. No barrier was searched for between the gas, the bound state and a path's own start. A lower path, or another reaction altogether, may exist.", "warnings": "The optimiser's points go through the program's interface for dynamics, which can warn of a trajectory's energy whenever the search jumps to an unrelated structure. A real change of electronic state at a given structure shows against its single point, and is then listed as a doubt.", "states": "All of these are r²SCAN+rVV10's, unless a key names another method. An atom's number is its place in the cell, and a bonded neighbour is any atom within about 1.3 times the sum of the covalent radii, which at a saddle can be a mere contact. Energies count from the surface before the step, with any arriving gas far away. Atoms' moments are Hirshfeld's. The dipole is the whole cell's, and is positive where its positive end is on top. Positions are those of the molecule and the atoms that hold it, with the vacuum along +z."}, "known_errors": ["This method's transition states missed our check against measurements: r²SCAN+rVV10 put 18 of 19, mostly of small molecules on silicon and metals, lower against the gas than experiments do, and was off by 0.38 eV on average (76% of their mean size, or 3.7 decades in a rate at 250 °C), and rev-vdW-DF2 by 0.30 eV (59%). A second check judged r²SCAN+rVV10's mean errors by pass marks that we fixed beforehand. Its measurements are mostly of small molecules, and its desorptions mostly of weakly bound ones, near 200 K. The 55 free-energy barriers to desorption from metals were 22% off, mostly too high, which passes, but is no better than guessing one value for all (rev-vdW-DF2 was 30% off, mostly too low, and misses). Without Au and Ag r²SCAN+rVV10's error is 32%, which would miss. The 31 on bare oxides and graphite were 18% off, which passes (rev-vdW-DF2 was 29% off, and misses). The 20 prefactors of desorption were 1.5 decades off, mostly too high, which only just passes, but is no better than guessing one value for all. The 16 free-energy barriers to a first reaction on metals were 26% off, mostly too low, which misses (rev-vdW-DF2 was 26% off, mostly too low, and misses). The 14 free-energy barriers to a layer's decomposition on metals were 51% off, mostly too high, which misses, and is no better than guessing one value for all (rev-vdW-DF2 was 50% off, and misses). The worst was four times too high, in a perfect layer that left its fragments no free site, and 3 more layers gave no value. The 10 chances that a precursor reacts at a collision were 4.2 decades off, too high in 8, which misses, and is no better than guessing one value for all (rev-vdW-DF2 was 4.0 decades off, too high in 8, and misses). About half of those references are our estimates from the dose that saturates a face, whereas the calculation is for its best site. The 12 chances that H₂ or CH₄ reacts at a collision with a metal were 1.6 decades off, too high in 12, which passes (rev-vdW-DF2 was 1.0 decades off, too high in 10, and passes). The 43 full layers' densities were 27% off, which misses. On metals the outcome was right for 42 of 43 molecules that react on heating, and 18 of 27 that leave whole, which misses. Another 5 of its slowest cases hadn't ended. No rate was checked for a precursor of Mo, Ru or Hf, on a native oxide, or for any precursor on a layer.", "In r²SCAN+rVV10, 39 bound states moved by 0.02 eV on average (1% of the binding), and by 0.2 eV at most. The tops of 34 fastest reactions moved by 0.11 eV (11% of the barrier): four were lower by 0.1 to 0.5 eV, and three were higher, the worst by 0.8 and 1.2 eV. Once a slower reaction's top fell by 0.5 eV, which made it the fastest. Both searches share their potentials and their rules for sites, so they can miss the same path.", "Outside the rates, energies are electronic ones, extrapolated to no smearing, with no zero-point, thermal or entropy terms and no spin–orbit coupling. They hold for this slab and coverage, and the slab's size wasn't varied for this case.", "The face is one ideal slab, without steps, defects or impurities other than any that its description names, and it carries one such molecule in each cell.", "These are calculated steps on ideal slabs, and no forecast of whether or where a film grows, even where the methods agree. A rule that we built on such steps called 22 of 50 published cases of selective deposition rightly (44%), where always saying “no selectivity” gets 25.", "The TaN(100) slab isn't in its lowest form. The values here count from the slab as it was prepared, unless they say otherwise. We didn't test whether a state has taken a lower form.", "Our TaN(100) has only three planes, which may be too few. "], "doubts": ["Real cubic TaN has vacancies. This perfect, thin slab distorts, which lifts one top N in four and lowers the energy by about 0.17 eV for each top Ta. That pattern is this cell's, not a measured one, and an adsorbate can change it.", "Some of these results are doubtful; see the notes after them."], "binding": {"relaxed_poses_above_the_lowest_in_r²SCAN+rVV10_eV": "0.00 (it reacted), 3.43 (it reacted), 4.51 (it reacted). These are the relaxations' own energies, before any search for a lower magnetic state."}, "reactions": [{"sort": "scission of its Hf–NO₃ bond", "equation": "Hf(NO₃)₄ → HfN₂O₇* + NO₂* + NO₃*, in which further bonds part too", "reacting_bonds": {"where_the_path's_search_began": "with the molecule's Hf brought to a Ta atom bonded to five N, and its O to a Ta atom bonded to five N", "bonds_to_break": ["Hf97–O106", "Hf97–O109"], "pairs_that_the_search_drew_together": ["Hf97–Ta76", "O106–Ta80"]}, "outcome": "No barrier was found along this path. DFT followed it downhill to the reacted state. It starts 0.76 eV below the reactants apart, with the gas's nearest atom 3.8 Å from one of the surface's.", "doubts": ["Some of these results are doubtful; see the notes after them."], "values": [{"quantity": "reaction energy with all the products on the surface, from the reactants apart", "eV": {"r²SCAN+rVV10": -14.25, "optB88-vdW": -13.57, "rev-vdW-DF2": -12.91, "RPBE": -10.39}, "agreement": "The slab's 3 methods with dispersion agree on the sign, and span 1.34 eV, or 9% of r²SCAN+rVV10's value. RPBE, without dispersion, has the same sign as r²SCAN+rVV10."}], "notes": ["In optB88-vdW the atoms' moments differ much from r²SCAN+rVV10's in the surface before the step and the path's end.", "In rev-vdW-DF2 the atoms' moments differ much from r²SCAN+rVV10's in the surface before the step and the path's end.", "In RPBE the atoms' moments differ much from r²SCAN+rVV10's in the surface before the step and the path's end."], "states": [{"state": "the path's start", "is": "no minimum, but the point from which DFT's free relaxation began, as the potential's search placed it", "energy_eV": -0.76, "lengths_Å": {"Hf97–O106": 2.18, "Hf97–O109": 2.19, "Hf97–Ta76": 5.68, "O106–Ta80": 4.7}}, {"state": "the path's end", "is": "a minimum", "energy_eV": -14.25, "lengths_Å": {"Hf97–O106": 5.68, "Hf97–O109": 6.28, "Hf97–Ta76": 3.37, "O106–Ta80": 4.19}, "bonded_neighbours_Å": {"Ta76": "O102 1.83, N92 2.09, N91 2.19, N88 2.20, N87 2.24, N60 2.44", "Ta80": "O108 2.12, N92 2.18, N91 2.22, N64 2.24, N96 2.24, N95 2.35", "Hf97": "O113 2.04, O102 2.05, O112 2.15, O110 2.16, O98 2.19, O101 2.20, N111 2.13, N99 2.63", "O106": "N107 1.19", "O109": "N107 1.30, Ta77 2.13"}, "bader_charges_e": {"Ta76": 2.47, "Ta80": 1.95, "Hf97": 2.62, "O106": -0.38, "O109": -0.65, "sum over the atoms from the gas": -3.87}, "moments_muB": {"cell": 0.57, "Ta76": 0.0, "Ta80": 0.01, "Hf97": 0.0, "O106": 0.0, "O109": 0.0}, "work_function_eV": 5.19, "dipole_e_Å": -1.35, "other_bonds_since_the_reactants": "Ta69–N103, Ta71–O112, Ta72–O110, Ta73–O104, Ta75–O113, Ta76–O102, Ta77–O109, Ta80–O108 and 1 more formed, and Hf97–N103, Hf97–O105, Hf97–N107, O102–N103 and N111–O113 parted"}], "positions_Å": {"the path's end": "N60 10.84 1.53 8.12; N64 14.01 1.71 8.10; Ta69 7.73 4.72 10.33; Ta71 7.64 -1.45 10.38; Ta72 7.61 1.44 10.38; Ta73 10.73 4.65 10.35; Ta75 10.92 -1.66 10.53; Ta76 10.88 1.58 10.56; Ta77 13.85 4.54 10.32; Ta80 13.85 1.69 10.33; N87 9.34 -0.02 10.28; N88 9.23 3.01 10.28; N91 12.40 0.01 10.39; N92 12.25 3.16 10.62; N95 15.47 -0.01 10.34; N96 15.58 3.12 10.33; Hf97 9.47 -0.04 13.15; O98 9.71 0.97 15.07; N99 9.66 -0.12 15.77; O100 9.71 -0.15 16.96; O101 9.57 -1.18 15.03; O102 10.68 1.42 12.37; N103 8.67 4.70 12.36; O104 10.02 4.66 12.30; O105 8.17 4.73 13.45; O106 14.07 3.11 14.26; N107 14.02 3.12 13.07; O108 14.01 1.99 12.42; O109 14.01 4.24 12.43; O110 7.84 1.14 12.38; N111 7.34 -0.02 13.16; O112 7.83 -1.20 12.37; O113 10.70 -1.47 12.36"}, "notes_on_the_results": {"doubts": ["By the path's end, Ta69–N103, Ta75–O113, Ta76–O102 and Hf97–O112 formed, and Hf97–N103, Hf97–O105, O102–N103 and N111–O113 parted too. The energies include that.", "The single point of the surface before the step has a force of 0.10 eV/Å, where the run that made its structure had 0.03. That run had no spin, and the single point has moments.", "The single point of the path's end, whose energy is the one used, lies 0.05 eV below the run that made its structure, so the two are probably in different electronic states."]}}, {"sort": "scission of its N–O bond", "equation": "Hf(NO₃)₄ → HfN₄O₁₂*, with its ring open", "reacting_bonds": {"where_the_product's_search_began": "with the molecule's N brought to a Ta atom bonded to five N, and its O to a Ta atom bonded to five N", "bonds_to_break": ["N111–O113"], "pairs_that_the_search_drew_together": ["N111–Ta71", "O113–Ta75"]}, "outcome": "No path for this step was found, so the barrier is unknown. The search ended thus: “The path has a hump, at which no saddle was found.” The product is the lowest that a separate search with the potential found, relaxed by DFT. The product has a lower form, which a learned potential found and DFT relaxed, and the way to it wasn't calculated. The reaction energy is that form's.", "doubts": ["Some of these results are doubtful; see the notes after them."], "values": [{"quantity": "reaction energy with all the products on the surface, from the reactants apart", "eV": {"r²SCAN+rVV10": -9.37, "optB88-vdW": -8.86, "rev-vdW-DF2": -8.48, "RPBE": -5.58}, "agreement": "The slab's 3 methods with dispersion agree on the sign, and span 0.89 eV, or 9% of r²SCAN+rVV10's value. RPBE, without dispersion, has the same sign as r²SCAN+rVV10."}], "notes": ["In optB88-vdW the atoms' moments differ much from r²SCAN+rVV10's in the surface before the step, the surface after the step and the settled product.", "In rev-vdW-DF2 the atoms' moments differ much from r²SCAN+rVV10's in the surface before the step, the surface after the step and the settled product.", "In RPBE the atoms' moments differ much from r²SCAN+rVV10's in the surface before the step, the surface after the step and the settled product."], "states": [{"state": "the settled product", "bonded_neighbours_Å": {"Ta71": "N111 2.05, N83 2.17, N55 2.21, N86 2.26, N82 2.26, N87 2.30", "Ta75": "O113 1.90, N90 2.15, N86 2.17, N91 2.19, N59 2.29, N87 2.39", "N111": "O110 1.36, O112 1.38, Ta71 2.05, Hf97 2.58", "O113": "Ta75 1.90, Hf97 1.96"}, "bader_charges_e": {"Ta71": 2.03, "Ta75": 2.35, "N111": -0.12, "O113": -1.17}, "moments_muB": {"cell": 0.17, "Ta71": 0.0, "Ta75": 0.0, "N111": 0.0, "O113": 0.0}, "work_function_eV": 4.78, "dipole_e_Å": -0.91}], "notes_on_the_results": {"doubts": ["By the surface after the step, Ta36–N95 parted too. The energies include that.", "The single point of the surface before the step has a force of 0.10 eV/Å, where the run that made its structure had 0.03. That run had no spin, and the single point has moments.", "The single point of the surface after the step has a force of 0.18 eV/Å, where the run that made its structure had 0.02. That run had no spin, and the single point has moments.", "The single point of the settled product has a force of 0.22 eV/Å, where the run that made its structure had 0.02. That run had no spin, and the single point has moments."]}}], "rates": {"about": "Rates are by transition-state theory, from each named method's energies on r²SCAN+rVV10's structures, with a value for each temperature. The spread is the range of the methods' logarithms. rev-vdW-DF2 and optB88-vdW are close kin, so their agreement shows little. Gases are ideal, with their translation, rigid rotation, symmetry number and spin. Calculated vibrations are r²SCAN+rVV10's harmonic ones, of the whole molecule and of the surface's light atoms that it engages. A small imaginary one counts as real, and any under 50 cm⁻¹ is raised to that. Estimated vibrations come from a rule of ours, which turns a gas's rigid motions into soft vibrations and is fitted to calculated ones, so their prefactors are only typical ones. On 919 calculated states, most of them outside that fit, it misses the free energy's thermal part by 12% on average (about 13-fold in a rate at 280 °C), and by far more with bulky ligands, so it's shifted to match a like calculated state where there is one. Every site is taken to cover 0.2 nm², to match the calculated one, to ignore its neighbours and to trap each molecule that strikes it while it's empty. Desorption follows from that by detailed balance. “At once” marks a constant over kT/h, about 10¹³ s⁻¹, where this theory fails and no spread is given. A reaction's rate is how fast an unreacted site is converted for good, if that were its only reaction. A product can fall back until its by-product leaves, or until a further step uses it up, which is assumed to take a second. Only the time that a site spends unreacted is counted, so a rate can exceed that step's. The rate includes the wait for a molecule, so it can't exceed the collisions, and methods that all reach that limit may still differ on the barrier. Tunnelling, other conformers and a weakly bound molecule's free gliding are left out, so the spread isn't the whole error. These are single steps on an ideal face, and not rates of growth.", "celsius": [150, 250, 350, 450], "gas_pressure_Pa": 10, "log10_collisions_with_a_site_per_second": [4.1, 4.0, 4.0, 4.0], "reactions": [{"equation": "Hf(NO₃)₄ → HfN₂O₇* + NO₂* + NO₃*, in which further bonds part too", "note": "No barrier was found on the path to its product, so its rate is an upper limit.", "vibrations": "calculated", "log10_chance_that_a_colliding_molecule_reacts_before_it_leaves": {"r²SCAN+rVV10": [0.0, 0.0, 0.0, 0.0], "rev-vdW-DF2": [0.0, 0.0, 0.0, 0.0], "optB88-vdW": [0.0, 0.0, 0.0, 0.0], "spread": [0.0, 0.0, 0.0, 0.0]}, "log10_rate_per_site_per_second_if_it_were_the_only_reaction": {"r²SCAN+rVV10": [4.1, 4.0, 4.0, 4.0], "rev-vdW-DF2": [4.1, 4.0, 4.0, 4.0], "optB88-vdW": [4.1, 4.0, 4.0, 4.0], "spread": [0.0, 0.0, 0.0, 0.0]}}, {"equation": "Hf(NO₃)₄ → HfN₄O₁₂*, with its ring open", "note": "No path was found, so it has no rate."}]}, "notes_on_the_results": {"doubts": ["No bound state of the whole molecule was found, as the poses that DFT relaxed reacted.", "The search for poses also met a reacted state (Hf(NO₃)₄ → HfN₂O₈* + NO₂* + NO* + O*) at about -19.1 eV in r²SCAN+rVV10, below the bound molecule and every product on the surface that is given. No path to it is given, so the molecule may be held more firmly than these values and rates suggest.", "The single point of the surface alone has a force of 0.10 eV/Å, where the run that made its structure had 0.03. That run had no spin, and the single point has moments."]}, "run_times": ["placing of the adsorbate's starts, by geometry alone: 4 s on 4 vCPUs (Intel Xeon).", "relaxations with a learned potential, and not DFT (113 atoms): 73 s on one shared H100.", "search for poses with the learned potential PET-MAD-S 1.6.0 and D3 (113 atoms): 1,284 s on 16 vCPUs (Intel Xeon).", "r²SCAN+rVV10 relaxation, with the learned potential PET-MAD choosing the steps, 6 runs (96 to 113 atoms): 387 to 5,796 s each on 16 vCPUs (AMD EPYC).", "r²SCAN+rVV10 single point, with a search for lower electronic states, 6 runs (96 to 113 atoms): 3,287 to 8,907 s each on 32 vCPUs (AMD EPYC, Intel Xeon).", "r²SCAN+rVV10 relaxation of a molecule in the DFT code, with the learned potential PET-MAD choosing the steps (17 atoms): 43 s on 16 vCPUs (AMD EPYC).", "r²SCAN+rVV10 single point of a molecule in the DFT code, with a search for lower electronic states (17 atoms): 58 s on 16 vCPUs (AMD EPYC).", "search for the step's paths with the learned potential PET-MAD and D3(BJ), 2 runs (113 atoms): 2,189 to 6,701 s each on 32 vCPUs (AMD EPYC, Intel Xeon).", "r²SCAN+rVV10 search for saddles and their ends in the DFT code, with the learned potential PET-MAD choosing the steps, 2 runs (113 atoms): 2,788 to 11,544 s each on 32 vCPUs (AMD EPYC, Intel Xeon).", "search for the lowest product with the learned potential PET-MAD and D3(BJ) (113 atoms): 939 s on 16 vCPUs (Intel Xeon).", "r²SCAN+rVV10 search near a path's top in the DFT code, with the learned potential PET-MAD choosing the steps (113 atoms): 36,580 s on 16 vCPUs (Intel Xeon).", "anneals by molecular dynamics, and relaxations with a learned potential, and not DFT, 2 runs (113 atoms): 55 to 75 s each on one shared H100.", "rev-vdW-DF2 single point, with a search for lower electronic states, 4 runs (96 to 113 atoms): 461 to 956 s each on 32 vCPUs (AMD EPYC, Intel Xeon).", "optB88-vdW single point, with a search for lower electronic states, 4 runs (96 to 113 atoms): 494 to 1,822 s each on 32 vCPUs (AMD EPYC, Intel Xeon).", "RPBE single point, with a search for lower electronic states, 4 runs (96 to 113 atoms): 717 to 2,283 s each on 32 vCPUs (AMD EPYC, Intel Xeon).", "rev-vdW-DF2 single point of a molecule in the DFT code, with a search for lower electronic states (17 atoms): 25 s on 16 vCPUs (AMD EPYC).", "optB88-vdW single point of a molecule in the DFT code, with a search for lower electronic states (17 atoms): 22 s on 16 vCPUs (AMD EPYC).", "RPBE single point of a molecule in the DFT code, with a search for lower electronic states (17 atoms): 14 s on 16 vCPUs (AMD EPYC).", "r²SCAN+rVV10 force constants by finite differences in the DFT code, 7 runs (17 to 113 atoms): 1,640 to 8,993 s each on 16 vCPUs (AMD EPYC, Intel Xeon)."]}